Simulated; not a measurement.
{"material": "amorphous Ga₀.₆Nb₀.₄O₁.₉ on Si", "family": "amorphous insulators on silicon, germanium and other cubic channels", "design": {"channel": "Si", "host": "Ga", "guest": "Nb", "share": 0.4, "nitrogen": 0}, "what": "one cell of amorphous Ga₀.₆Nb₀.₄O₁.₉", "formula": "Ga23Nb15O72", "method": "Quenched from the melt with the learned potential PET-MAD, which also gave the vibrations, and relaxed with its cell in r²SCAN (our DFT code). The gap with vibrations is from one snapshot, so its difference from the gap at rest is noisy. A gap is at Γ. It passes over one filled level for every 20 anions, and up to as many empty ones that are spread over fewer than ten atoms. The optical permittivity is from r²SCAN in VASP.", "check_against_measurements": {"summary": "This method failed its check, against internal photoemission from one group on 12 channels and photoemission from seven groups on silicon. Between channels, a change in the insulator's conduction edge over the channel's valence edge was 0.68 eV off (root mean square), where 0.5 was allowed and predicting no change gives 0.70. A change of insulator was 0.69 eV off for electrons, against 0.64, and 0.87 for holes, against 0.92. Without silica, both were about twice as far off as predicting no change. Against internal photoemission, the conduction edges of insulators other than silica lay 0.5 eV too low on silicon, on average, and 0.5 eV too high on germanium. Barriers for holes were 0.7 eV too high on average, and Al₂O₃'s and HfO₂'s on silicon 0.9 to 2.3 eV too high. Nine of the alloy channels weren't compared, SiGe among them. The channel's gap, which the barrier for electrons subtracts, is unchecked, as are the density, the permittivity and the bonds.", "properties": {}}, "caveats": ["By our own rule, a cell is partly crystallised if its cations' strongest Bragg peak is over half a perfect crystal's. Glassy ones have 0.15 to 0.4 of it, and some lie between.", "The hybrid's gaps of these glasses can miss those of real films by about 2 eV either way. Silica's is 9.9 eV against a measured 8.9 (Afanas'ev and Stesmans, 2000)."], "quench_ps": 15.0, "partly_crystallised": false, "density_g_cm3": 4.351, "optical_permittivity_zz": 3.59, "gap_ev": {"r2scan": 4.041, "hse06": 5.163, "dielectric_dependent_pbe0": 6.206, "dielectric_dependent_pbe0_with_vibrations": 5.8}, "cations": {"Ga": {"anions_around": 4.348, "median_bond_angstrom": 1.877}, "Nb": {"anions_around": 5.467, "median_bond_angstrom": 1.951}}, "largest_force_left_ev_angstrom": 0.034, "structure_from_learned_potential": {"lattice_angstrom": [[11.653, 0.0, 0.0], [0.0, 11.653, 0.0], [0.0, 0.0, 11.653]], "sites_fractional": [["O", 0.2303, 0.4989, 0.0425], ["Nb", 0.3115, 0.1865, 0.1847], ["O", 0.1901, 0.4868, 0.2925], ["O", 0.8636, 0.3838, 0.5143], ["O", 0.3773, 0.2946, 0.0909], ["Nb", 0.7305, 0.8673, 0.8984], ["Nb", 0.1337, 0.5478, 0.1597], ["Nb", 0.7292, 0.9379, 0.1714], ["Ga", 0.187, 0.9778, 0.0091], ["O", 0.7786, 0.4615, 0.2745], ["Ga", 0.0141, 0.7288, 0.8544], ["O", 0.6163, 0.36, 0.0144], ["O", 0.0244, 0.2099, 0.2025], ["O", 0.4768, 0.4434, 0.6722], ["O", 0.2845, 0.4105, 0.5378], ["O", 0.5305, 0.9771, 0.4128], ["Ga", 0.9876, 0.2601, 0.8224], ["O", 0.564, 0.9032, 0.8567], ["O", 0.4831, 0.8771, 0.6397], ["O", 0.1071, 0.2959, 0.9322], ["Ga", 0.632, 0.4295, 0.6512], ["Ga", 0.2063, 0.3819, 0.4083], ["Ga", 0.4772, 0.2861, 0.9682], ["O", 0.7063, 0.2167, 0.8448], ["O", 0.4659, 0.7226, 0.4312], ["O", 0.9506, 0.1355, 0.4617], ["O", 0.6529, 0.8263, 0.04], ["Ga", 0.0687, 0.4921, 0.7058], ["O", 0.3141, 0.9728, 0.7767], ["O", 0.9811, 0.5738, 0.8121], ["O", 0.6464, 0.2717, 0.6316], ["Ga", 0.6271, 0.6098, 0.8339], ["O", 0.8929, 0.3698, 0.9051], ["O", 0.4732, 0.1344, 0.9083], ["O", 0.7175, 0.1613, 0.3747], ["Nb", 0.5733, 0.1635, 0.3173], ["O", 0.104, 0.0041, 0.8765], ["Ga", 0.6961, 0.3668, 0.165], ["O", 0.74, 0.7203, 0.8462], ["O", 0.3356, 0.8861, 0.2825], ["Ga", 0.9561, 0.9872, 0.9505], ["O", 0.8313, 0.9778, 0.2858], ["O", 0.4823, 0.2083, 0.4436], ["O", 0.0459, 0.9163, 0.0734], ["Nb", 0.0717, 0.9262, 0.4706], ["Ga", 0.5541, 0.7001, 0.0685], ["Ga", 0.231, 0.3956, 0.9257], ["Ga", 0.1842, 0.7001, 0.6165], ["O", 0.8093, 0.5419, 0.0421], ["O", 0.6375, 0.0621, 0.1818], ["O", 0.5811, 0.6375, 0.6855], ["Nb", 0.3365, 0.3827, 0.6864], ["O", 0.1689, 0.8064, 0.501], ["Ga", 0.1623, 0.9376, 0.7464], ["Nb", 0.7932, 0.614, 0.1912], ["O", 0.8074, 0.97, 0.0196], ["O", 0.237, 0.2537, 0.3119], ["O", 0.213, 0.1062, 0.0913], ["O", 0.374, 0.3554, 0.8697], ["O", 0.8469, 0.7742, 0.1551], ["O", 0.5225, 0.6202, 0.9429], ["O", 0.0382, 0.3369, 0.6893], ["O", 0.1, 0.5771, 0.5839], ["Nb", 0.7951, 0.512, 0.453], ["Ga", 0.9447, 0.5248, 0.9637], ["O", 0.6921, 0.4675, 0.7934], ["O", 0.906, 0.8902, 0.4893], ["O", 0.1362, 0.0348, 0.372], ["O", 0.7344, 0.0432, 0.5613], ["O", 0.1798, 0.71, 0.1684], ["Nb", 0.4635, 0.0131, 0.8057], ["O", 0.8936, 0.1858, 0.6977], ["Ga", 0.9636, 0.269, 0.5588], ["Nb", 0.4851, 0.7244, 0.5967], ["O", 0.3002, 0.8771, 0.013], ["O", 0.1286, 0.779, 0.752], ["Nb", 0.9714, 0.2718, 0.0691], ["O", 0.8463, 0.6226, 0.5572], ["O", 0.3698, 0.227, 0.6715], ["O", 0.6399, 0.6136, 0.1714], ["O", 0.5543, 0.0754, 0.6768], ["Nb", 0.0122, 0.7811, 0.1699], ["O", 0.0763, 0.3054, 0.4476], ["O", 0.9473, 0.1514, 0.9482], ["Ga", 0.7331, 0.3594, 0.9053], ["O", 0.819, 0.2859, 0.1083], ["Nb", 0.4821, 0.8431, 0.3263], ["O", 0.4474, 0.741, 0.1734], ["O", 0.6655, 0.8038, 0.5328], ["O", 0.9129, 0.8527, 0.8689], ["O", 0.9847, 0.613, 0.2126], ["O", 0.7992, 0.6643, 0.3563], ["Ga", 0.5055, 0.2062, 0.5933], ["Ga", 0.606, 0.9488, 0.5533], ["Nb", 0.7399, 0.1351, 0.7136], ["Ga", 0.3073, 0.8044, 0.1475], ["O", 0.2131, 0.4628, 0.7768], ["Ga", 0.8092, 0.763, 0.4877], ["O", 0.0354, 0.8361, 0.3086], ["O", 0.5791, 0.3036, 0.2433], ["O", 0.3396, 0.6794, 0.6387], ["O", 0.0265, 0.6683, 0.0031], ["O", 0.6496, 0.4909, 0.5076], ["O", 0.6321, 0.8385, 0.26], ["Ga", 0.0726, 0.177, 0.3523], ["O", 0.1001, 0.9934, 0.616], ["O", 0.7536, 0.9949, 0.7883], ["Ga", 0.8231, 0.0503, 0.4278], ["O", 0.4292, 0.1001, 0.2336], ["O", 0.0189, 0.4335, 0.0876]]}, "structure_after_r2scan": {"lattice_angstrom": [[11.839, -0.224, -0.102], [-0.224, 11.632, -0.271], [-0.102, -0.271, 11.512]], "sites_fractional": [["O", 0.2309, 0.4998, 0.058], ["Nb", 0.317, 0.1921, 0.194], ["O", 0.1862, 0.4994, 0.3085], ["O", 0.8658, 0.3877, 0.5149], ["O", 0.3853, 0.2966, 0.1005], ["Nb", 0.7263, 0.8719, 0.8935], ["Nb", 0.1322, 0.5498, 0.172], ["Nb", 0.7283, 0.931, 0.1704], ["Ga", 0.1846, 0.9773, 0.0162], ["O", 0.7783, 0.4604, 0.2713], ["Ga", 0.0051, 0.7314, 0.8438], ["O", 0.6175, 0.3641, 0.0197], ["O", 0.0232, 0.2118, 0.1989], ["O", 0.4865, 0.4256, 0.6818], ["O", 0.2873, 0.4061, 0.5505], ["O", 0.5371, 0.9737, 0.4124], ["Ga", 0.9891, 0.2616, 0.8183], ["O", 0.5596, 0.9042, 0.8621], ["O", 0.4858, 0.879, 0.6398], ["O", 0.1074, 0.2964, 0.9336], ["Ga", 0.6386, 0.4233, 0.6498], ["Ga", 0.2028, 0.3925, 0.4194], ["Ga", 0.4782, 0.2879, 0.9739], ["O", 0.7135, 0.2354, 0.8491], ["O", 0.4642, 0.7172, 0.4252], ["O", 0.9537, 0.1362, 0.4605], ["O", 0.6529, 0.8206, 0.034], ["Ga", 0.0841, 0.49, 0.7054], ["O", 0.3157, 0.9667, 0.7768], ["O", 0.9886, 0.5705, 0.8046], ["O", 0.6492, 0.2665, 0.6299], ["Ga", 0.6207, 0.6115, 0.8239], ["O", 0.9006, 0.3709, 0.9019], ["O", 0.4768, 0.1364, 0.9078], ["O", 0.7181, 0.1547, 0.381], ["Nb", 0.5754, 0.1534, 0.3213], ["O", 0.1063, 0.0034, 0.881], ["Ga", 0.6964, 0.3548, 0.1662], ["O", 0.7314, 0.7263, 0.8294], ["O", 0.3421, 0.8801, 0.2852], ["Ga", 0.9574, 0.9875, 0.9483], ["O", 0.831, 0.9755, 0.2867], ["O", 0.4855, 0.2041, 0.4455], ["O", 0.0422, 0.92, 0.0744], ["Nb", 0.0686, 0.9332, 0.4715], ["Ga", 0.5537, 0.6951, 0.0638], ["Ga", 0.2318, 0.3978, 0.9328], ["Ga", 0.1766, 0.7031, 0.6075], ["O", 0.8078, 0.5284, 0.0291], ["O", 0.6336, 0.0489, 0.1829], ["O", 0.5647, 0.6326, 0.6769], ["Nb", 0.3429, 0.3735, 0.6971], ["O", 0.1559, 0.8086, 0.497], ["Ga", 0.1633, 0.9402, 0.7475], ["Nb", 0.7933, 0.6111, 0.188], ["O", 0.8105, 0.9669, 0.0222], ["O", 0.2384, 0.2632, 0.3186], ["O", 0.2141, 0.1101, 0.0995], ["O", 0.3713, 0.3522, 0.8786], ["O", 0.8443, 0.7693, 0.1508], ["O", 0.5179, 0.614, 0.9332], ["O", 0.0464, 0.3344, 0.6872], ["O", 0.1084, 0.5652, 0.5761], ["Nb", 0.7975, 0.5105, 0.4527], ["Ga", 0.9501, 0.5263, 0.9595], ["O", 0.6967, 0.4753, 0.7936], ["O", 0.9058, 0.8941, 0.4904], ["O", 0.1357, 0.0411, 0.3748], ["O", 0.7386, 0.0413, 0.5663], ["O", 0.1739, 0.7138, 0.1688], ["Nb", 0.4649, 0.0095, 0.8042], ["O", 0.8893, 0.1918, 0.6955], ["Ga", 0.963, 0.2741, 0.5553], ["Nb", 0.4767, 0.7242, 0.5922], ["O", 0.2916, 0.8757, 0.014], ["O", 0.1212, 0.7813, 0.7452], ["Nb", 0.9706, 0.2732, 0.0669], ["O", 0.8479, 0.6299, 0.557], ["O", 0.3682, 0.2167, 0.6729], ["O", 0.6437, 0.6101, 0.1589], ["O", 0.5568, 0.077, 0.6798], ["Nb", 0.0087, 0.7828, 0.1639], ["O", 0.0703, 0.315, 0.4422], ["O", 0.9469, 0.1499, 0.9431], ["Ga", 0.741, 0.3844, 0.918], ["O", 0.8203, 0.2856, 0.1038], ["Nb", 0.4859, 0.8361, 0.3228], ["O", 0.4445, 0.7378, 0.1636], ["O", 0.6645, 0.8021, 0.532], ["O", 0.9082, 0.8551, 0.8587], ["O", 0.9815, 0.6157, 0.2086], ["O", 0.797, 0.6624, 0.3542], ["Ga", 0.5035, 0.2015, 0.5978], ["Ga", 0.6101, 0.9471, 0.5555], ["Nb", 0.7374, 0.1437, 0.7207], ["Ga", 0.3064, 0.8018, 0.1445], ["O", 0.2215, 0.4625, 0.784], ["Ga", 0.8064, 0.7659, 0.4891], ["O", 0.0305, 0.8434, 0.3056], ["O", 0.5853, 0.2905, 0.2466], ["O", 0.331, 0.6892, 0.631], ["O", 0.015, 0.6789, 0.9959], ["O", 0.6552, 0.4829, 0.5069], ["O", 0.6332, 0.8285, 0.2569], ["Ga", 0.0744, 0.1799, 0.3494], ["O", 0.1026, 0.0011, 0.6206], ["O", 0.7458, 0.0028, 0.7948], ["Ga", 0.8234, 0.049, 0.4325], ["O", 0.4261, 0.0977, 0.2356], ["O", 0.0199, 0.4379, 0.0889]]}, "run_times": ["r²SCAN and HSE06 on the channel's crystal in our DFT code (8 atoms): 26 s on 16 vCPUs (Intel Xeon).", "melt, quench and vibrations of the glass with PET-MAD, 6 runs (110 atoms): 2,118 to 2,703 s each on 4 vCPUs (AMD EPYC).", "r²SCAN relaxation of the glass in our DFT code, 6 runs (110 atoms): 186 to 774 s each on 16 vCPUs (AMD EPYC, Intel Xeon).", "levels of the glass in our DFT code, once with HSE06 and twice with dielectric-dependent PBE0, 6 runs (110 atoms): 382 to 676 s each on 16 vCPUs (AMD EPYC, Intel Xeon).", "melt and quench of the insulator on the channel with PET-MAD, 10 runs (226 atoms): 1,170 to 1,591 s each on 16 vCPUs (AMD EPYC).", "r²SCAN relaxation of the stack in our DFT code, 10 runs (226 atoms): 183 to 488 s each on 16 vCPUs (AMD EPYC, Intel Xeon)."]}